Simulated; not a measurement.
{"formula": "CsMgPuSe3", "space_group": "Cmcm", "property": "refractive index and optical absorption", "method": {"name": "r²SCAN+rVV10 by independent particles, moved to HSE06's gap, without excitons, local fields, phonons or spin–orbit coupling", "program": "dft", "known_error": "We have no test on magnets, and in our tests on 54 other crystals with direct gaps over 1.2 eV, it missed the refractive index measured below the gap by 3% on average."}, "notes": ["Spin–orbit coupling, which is left out, splits a partly filled f shell, and may change the gap and this spectrum markedly.", "The onsets share the error of HSE06's gap. We have no test on such magnets, and in our tests on four magnetic dioxides of actinides HSE06 missed the measured gap by 0.3 eV on average.", "The remaining notes are on the crystal's structure and ground state.", "A partly filled 5f shell has several states in r²SCAN, and a calculation can end in one that is up to 0.1 eV per atom above the lowest, with another gap and another ranking of the magnetic orders.", "r²SCAN puts the filled 5f levels of plutonium too high and the empty ones too low, so the real gap may be much wider than r²SCAN's.", "With spin–orbit coupling a gap in r²SCAN+rVV10 is usually too narrow, so it needn't be nearer the real one than the gap without.", "r²SCAN+rVV10 can choose the wrong magnetic order, or give one to a crystal that really has none."], "caution": "Some of these results are doubtful; see the notes after them.", "structure": {"cell": {"a": 4.359, "b": 15.621, "c": 11.316}, "sites": [["Cs", "4c", 0, 0.2593, 0.25], ["Mg", "4c", 0, 0.5377, 0.25], ["Pu", "4a", 0, 0, 0], ["Se", "4c", 0, 0.9456, 0.25], ["Se", "8f", 0, 0.3806, 0.5566]], "relaxed_in": "r²SCAN+rVV10", "starting_structure": "a calculated one from the Alexandria database"}, "values": {"refractive_index_at_long_wavelengths": 2.09, "electronic_permittivity": 4.38, "refractive_index_at_589_nm": 2.17, "refractive_index_at_589_nm_by_polarisation": {"along a": 2.25, "along b": 2.07, "along c": 2.18}, "birefringence_at_long_wavelengths": 0.144, "birefringence_at_589_nm": 0.178, "abbe_number": 19, "onset_of_direct_absorption_at_1_per_μm_eV": 3.03, "onset_above_band_gap_eV": 0.2, "onset_of_direct_absorption_at_10_per_μm_eV": 4.07, "direct_absorption_at_589_nm_per_μm": 0, "efficiency_of_an_ideal_solar_cell_0.5_μm_thick_by_direct_absorption_percent": 2.1}, "ground_state": {"method": "r²SCAN+rVV10", "program": "dft", "energy_above_hull_meV_per_atom": 13, "magnetic_order": "antiferromagnetic"}, "notes_on_the_results": {"notes": ["Every transition is moved up by 1.79 eV, which makes the least direct gap 2.87 eV, as in HSE06. The band gap in HSE06 is 2.83 eV, and without phonons nothing is absorbed between the two.", "The transition across r²SCAN+rVV10's least direct gap is forbidden or nearly so: its Kane energy 2|p|²/m is under 0.01 eV. The first transition at that point whose mean Kane energy is 1 eV or more lies 2.15 eV higher.", "Some polarisation reaches 1 per μm at 2.92 eV, but from 3.09 to 3.46 eV none does, and only at 4.11 eV do they all. By axis, it is first reached at 2.92 eV along a, 4.11 eV along b and 3.03 eV along c. In between, the strongest absorption falls back to 0.01 per μm, at 3.38 eV.", "Up to 10 eV, the mean ε₂, smoothed by 0.1 eV, has peaks of 3.5 at 4.7 eV and 7.1 at 8.3 eV.", "Sunlight (AM1.5G) offers 2.9 mA/cm² above the band gap of 2.83 eV, of which a film 500 nm thick on a mirror, with no reflection at its front, absorbs 0.9. With only the radiative loss of a perfect absorber with that gap, a film's efficiency would be 2.1%. That is as uncertain as the absorption near the edge.", "The shift exceeds the gap that it corrects, so the strength of the absorption near the edge is uncertain. Where that absorption is strong, the index is uncertain too, even at long wavelengths. In a magnet one shift for all transitions is crude, and those within an ion's own shell, which colour many such crystals, are missing. With Pu, spin–orbit coupling could lower the edge by anything from almost nothing to about 1.2 eV, and no value from this spectrum is corrected for that. If p, d or f levels of Pu form a band edge, spin–orbit coupling mixes them, which can brighten a weak or forbidden transition, though not one that parity forbids, and can shrink the spread between polarisations. r²SCAN+rVV10 misplaces the f levels of Pu, so the transitions from or to them are unreliable.", "A weaker band lies below the main absorption, and the onset at 1 per μm may be either's.", "The remaining notes are on the crystal's structure and ground state.", "The ground state's moments on plutonium are the spins alone, without the orbital moments that spin–orbit coupling brings. The real moments on plutonium, and their order, may be quite different, or they may vanish.", "The ground state's band edges weren't searched for again with spin–orbit coupling, so its gap with that may be too wide."]}, "run_times": {"this_property": ["HSE06 single point with band energies, 2 runs (24 atoms, 12 k-points, bands at 7 k-points, spin-polarised): 16 to 19 min each on 32 vCPUs (Intel Xeon).", "PBEsol+U single point, 2 runs (24 atoms, 4 k-points, spin-polarised): 44 s to 2.4 min each on 4 vCPUs (Intel Xeon).", "PBEsol+U search for the lowest filling of the orbitals (24 atoms, 4 k-points, spin-polarised, light settings): 14 min on 4 vCPUs (Intel Xeon).", "r²SCAN+rVV10 single point with independent-particle optics, 2 runs (24 atoms, 72 k-points, spin-polarised): 4.3 min (1 k-point for the optics, 87 empty bands) and 77 min (181 empty bands, k·p interpolation between the k-points) on 16 vCPUs (Intel Xeon).", "Together these used 41 vCPU-hours."]}}